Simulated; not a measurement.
{"formula": "C17H20Br2O", "space_group": "P2_1", "property": "spin–orbit splittings at the band edges", "method": {"name": "r²SCAN with spin–orbit coupling", "program": "dft", "known_error": "In our tests on 11 semiconductors with no atom heavier than tellurium, r²SCAN's split-off energies were typically 5% under the measured ones (in Carrier and Wei, arXiv:cond-mat/0403409), while its gaps are usually too narrow, and its spin splittings have had only one test against measurement (Sakano et al., arXiv:1205.3005)."}, "notes": ["The bands, and so the gap, were made self-consistent with spin–orbit coupling, with no atom moved.", "Coordinates of k are in the reciprocal axes of the conventional cell.", "The remaining notes are on the crystal's structure and ground state.", "In a crystal of molecules, the gap in r²SCAN+rVV10 was typically 35 to 45% narrower than by G₀W₀ in our tests."], "structure": {"cell": {"a": 10.316, "b": 6.892, "c": 11.626, "beta": 110.55}, "sites": [["C", "2a", 0.0145, 0.0028, 0.018], ["C", "2a", 0.0394, 0.5121, 0.7949], ["C", "2a", 0.0566, 0.0102, 0.1455], ["C", "2a", 0.1168, 0.0018, 0.9532], ["C", "2a", 0.1274, 0.4975, 0.0487], ["C", "2a", 0.176, 0.8571, 0.5177], ["C", "2a", 0.1811, 0.5078, 0.8616], ["C", "2a", 0.2198, 0.8131, 0.6551], ["C", "2a", 0.2228, 0.5, 0.9896], ["C", "2a", 0.2468, 0.5973, 0.6741], ["C", "2a", 0.2818, 0.7857, 0.4621], ["C", "2a", 0.2887, 0.5059, 0.8018], ["C", "2a", 0.3237, 0.5743, 0.4897], ["C", "2a", 0.3321, 0.2989, 0.7782], ["C", "2a", 0.3543, 0.5257, 0.6229], ["C", "2a", 0.3858, 0.3188, 0.6721], ["C", "2a", 0.431, 0.1942, 0.889], ["H", "2a", 0.0017, 0.5189, 0.6955], ["H", "2a", 0.0754, 0.7885, 0.4699], ["H", "2a", 0.1022, 0.8738, 0.8947], ["H", "2a", 0.1033, 0.13, 0.8948], ["H", "2a", 0.1392, 0.858, 0.6904], ["H", "2a", 0.1663, 0.0167, 0.1993], ["H", "2a", 0.1631, 0.4918, 0.1483], ["H", "2a", 0.1522, 0.5218, 0.6162], ["H", "2a", 0.1622, 1.0133, 0.5019], ["H", "2a", 0.2227, 1.0006, 0.0187], ["H", "2a", 0.2444, 0.8077, 0.3629], ["H", "2a", 0.2363, 0.2131, 0.7396], ["H", "2a", 0.3142, 0.8931, 0.7056], ["H", "2a", 0.3322, 0.4962, 0.0438], ["H", "2a", 0.3767, 0.8715, 0.4999], ["H", "2a", 0.3813, 0.5803, 0.8629], ["H", "2a", 0.3854, 0.1781, 0.9601], ["H", "2a", 0.4065, 0.532, 0.4574], ["H", "2a", 0.4554, 0.0501, 0.8633], ["H", "2a", 0.4724, 0.7758, 0.0729], ["O", "2a", 0.441, 0.194, 0.6328], ["Br", "2a", 0.1672, 0.4015, 0.3917], ["Br", "2a", 0.4592, 0.1504, 0.2853]], "relaxed_in": "r²SCAN+rVV10", "starting_structure": "a measured one from the Crystallography Open Database"}, "values": {"r²SCAN_gap_without_the_coupling_eV": 2.66, "r²SCAN_gap_with_the_coupling_eV": 2.66, "valence_top_at": "zone-boundary point k = (0.5, 0, 0)", "conduction_bottom_at": "near k = (0, 0.42, 0.5)", "valence_spin_splitting_meV": 0, "valence_spin_splitting_coefficient_α_eV_Å": "under 0.05", "conduction_spin_splitting_meV": 2}, "ground_state": {"method": "r²SCAN+rVV10", "program": "dft", "energy_above_hull_meV_per_atom": 120, "magnetic_order": "none"}, "notes_on_the_results": {"notes": ["Without the coupling, neither edge is a threefold level that lies clear of the other bands, so no split-off energy is given.", "Spins at the valence edge: the band's two branches lie within 1 meV of each other. Near the zone-boundary point k = (0.5, 0, 0) they have no splitting that is linear in k, or one with a coefficient under 0.05 eV Å.", "Spins at the conduction edge: the band's two branches lie 2.4 meV apart. The edge lies 0.076 Å⁻¹ from the zone-boundary point k = (0, 0.5, 0.5), where time reversal makes them meet, and 1.1 meV lower than the band there. At that point the level is fourfold, or nearly, so no one linear coefficient describes it. In the directions that were tried, a step of 0.004 Å⁻¹ parts the two levels nearest the gap as an α of up to 0.05 eV Å would, which doesn't count."]}, "run_times": {"this_property": ["r²SCAN single point, 2 runs (80 atoms): 22 s (18 k-points) and 43 s (48 k-points) on 16 vCPUs (Intel Xeon).", "r²SCAN single point with band energies, 2 runs (80 atoms, 18 k-points): 62 s (bands at 34 k-points) and 1.9 min (bands at 60 k-points) on 16 vCPUs (Intel Xeon).", "r²SCAN+SOC single point with band energies (80 atoms, 18 k-points, with a search for the band edges over many further k-points): 4.5 min on 16 vCPUs (Intel Xeon).", "Together these used 2.3 vCPU-hours."]}}